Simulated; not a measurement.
{"formula": "SbB3O6", "space_group": "C2", "property": "phonon spectrum", "method": {"name": "harmonic phonons by finite displacements in r²SCAN", "program": "The DFT code for the forces and phonopy 4.13 for the dynamical matrices, with our own scripts for the force constants, their interpolation and the sums", "known_error": "In our tests of r²SCAN on insulators without moments, the highest optical frequency at Γ, without any longitudinal shift, was typically 1.3% from the measured one (91 crystals) and the entropy at 298 K 1.2% (62), with nine in ten within about 6 and 4%, but one soft polar mode was 30% too low. Those tests had phonopy's usual interpolation, and not this one, which hasn't been tested against measurement. It's least sure for the softest sound waves, which it can make too stiff or too soft, and so for the displacements, above all in layers, chains or molecules."}, "notes": ["The force constants are from frozen waves at 6 distinct wavevectors, on a superlattice that is at least 8 Å across.", "The LO–TO splitting is from Born charges and ε∞ found by perturbation theory with r²SCAN.", "The optical frequencies at Γ are without the shift of the longitudinal modes.", "On a superlattice under 10 Å across the displacements may be off by 5% or more, since it has few of the long waves on which they rest.", "The sums over the modes are given whether or not the crystal survives to each temperature, and leave out anharmonicity and thermal expansion.", "An instability between the calculated wavevectors could be missed, as could a weak one to a uniform strain.", "The Debye temperature is that of a Debye spectrum with the same mean frequency, and can lie far from the usual one, which rests on the sound waves.", "Wavevectors q are in the reciprocal axes of the conventional cell.", "The values leave out spin–orbit coupling.", "The remaining notes are on the crystal's structure and ground state.", "The gap in r²SCAN is typically 20 to 30% too narrow, by our tests."], "values": {"has_imaginary_modes": false, "highest_frequency_cm-1": 1530, "optical_frequencies_at_gamma_cm-1": [134, 140, 189, 191, 218, 247, 274, 320, 383, 401, 458, 585, 639, 640, 667, 680, 712, 728, 814, 940, 948, 1075, 1107, 1215, 1225, 1389, 1480], "highest_longitudinal_frequency_at_gamma_cm-1": 1530, "frequencies_at_zone_boundary_cm-1": {"q = (1/2, 1/2, 0)": [45, 94, 107, 128, 170, 189, 212, 234, 266, 281, 341, 385, 481, 518, 534, 563, 645, 652, 676, 701, 741, 829, 914, 969, 1072, 1163, 1223, 1301, 1406, 1481], "q = (0, 0, 1/2)": [59, 59, 115, 133, 162, 191, 207, 219, 254, 283, 316, 363, 398, 482, 578, 639, 640, 675, 678, 723, 725, 896, 937, 953, 1074, 1120, 1218, 1230, 1481, 1504], "q = (1/2, 1/2, 1/2)": [60, 98, 113, 126, 172, 180, 217, 242, 248, 300, 346, 380, 476, 520, 540, 569, 640, 659, 678, 685, 725, 840, 934, 973, 1070, 1164, 1216, 1269, 1421, 1490], "q = (1, 0, 0)": [66, 90, 117, 138, 159, 209, 218, 252, 266, 301, 368, 494, 523, 528, 535, 548, 579, 580, 639, 668, 816, 820, 910, 933, 1087, 1190, 1217, 1314, 1430, 1490], "q = (1, 0, 1/2)": [82, 104, 120, 130, 133, 186, 188, 257, 296, 319, 355, 500, 513, 529, 533, 551, 562, 617, 645, 664, 794, 819, 900, 950, 1085, 1189, 1256, 1270, 1429, 1493]}, "dispersion_cm-1": {"(ζ, 0, 0)": {"ζ = 0": [0, 0, 0, 136, 166, 189, 197, 218, 247, 273, 320, 383, 401, 485, 585, 640, 641, 672, 680, 728, 758, 824, 940, 973, 1075, 1111, 1225, 1307, 1415, 1480], "ζ = 1/2*": [85, 99, 108, 120, 161, 186, 206, 249, 271, 284, 355, 375, 431, 502, 562, 616, 631, 641, 669, 689, 782, 829, 913, 960, 1069, 1164, 1223, 1309, 1417, 1487], "ζ = 1": [66, 90, 117, 138, 159, 209, 218, 252, 266, 301, 368, 494, 523, 528, 535, 548, 579, 580, 639, 668, 816, 820, 910, 933, 1087, 1190, 1217, 1314, 1430, 1490]}, "(0, ζ, 0)": {"ζ = 0": [0, 0, 0, 134, 140, 190, 191, 218, 259, 274, 320, 385, 405, 458, 601, 639, 646, 667, 681, 712, 757, 814, 948, 983, 1082, 1107, 1215, 1305, 1389, 1489], "ζ = 1/2*": [51, 99, 108, 120, 170, 200, 211, 251, 254, 276, 368, 380, 438, 480, 572, 606, 630, 639, 665, 695, 786, 801, 943, 944, 1086, 1149, 1218, 1307, 1407, 1474], "ζ = 1": [66, 90, 117, 138, 159, 209, 218, 252, 266, 301, 368, 494, 523, 528, 535, 548, 579, 580, 639, 668, 816, 820, 910, 933, 1087, 1190, 1217, 1314, 1430, 1490]}, "(0, 0, ζ)": {"ζ = 0": [0, 0, 0, 137, 170, 189, 216, 234, 247, 273, 320, 383, 401, 471, 585, 640, 640, 671, 680, 720, 728, 894, 940, 949, 1075, 1119, 1223, 1225, 1480, 1506], "ζ = 1/4*": [34, 49, 83, 132, 169, 188, 210, 228, 250, 280, 317, 373, 399, 476, 582, 639, 640, 673, 679, 721, 727, 895, 939, 951, 1075, 1119, 1219, 1229, 1481, 1505], "ζ = 1/2": [59, 59, 115, 133, 162, 191, 207, 219, 254, 283, 316, 363, 398, 482, 578, 639, 640, 675, 678, 723, 725, 896, 937, 953, 1074, 1120, 1218, 1230, 1481, 1504]}}, "density_of_states": {"bin_width_cm-1": 100, "percent_of_modes": [6, 14, 13, 7, 6, 7, 13, 5, 3, 7, 3, 3, 6, 1, 6, 0]}, "mean_frequency_cm-1": 612, "mean_frequency_by_element_cm-1": {"Sb": 156, "B": 886, "O": 551}, "debye_temperature_of_the_mean_frequency_K": 1174, "widest_gap_cm-1": 82, "branch_groups": [{"branches": 24, "range_cm-1": [0, 983], "kinetic_energy_percent": {"O": 65, "B": 23, "Sb": 12}}, {"branches": 1, "range_cm-1": [1065, 1087], "kinetic_energy_percent": {"O": 73, "B": 27}}, {"branches": 1, "range_cm-1": [1107, 1190], "kinetic_energy_percent": {"B": 51, "O": 49}}, {"branches": 2, "range_cm-1": [1212, 1323], "kinetic_energy_percent": {"B": 69, "O": 31}}, {"branches": 2, "range_cm-1": [1389, 1530], "kinetic_energy_percent": {"B": 70, "O": 30}}], "zero_point_energy_meV_per_atom": 113.8, "vibrational_free_energy_meV_per_atom": {"50 K": 114, "100 K": 112, "200 K": 106, "298 K": 94, "600 K": 31, "1000 K": -100}, "vibrational_entropy_J_per_K_mol_atoms": {"50 K": 1.0, "100 K": 3.6, "200 K": 8.9, "298 K": 13.8, "600 K": 25.8, "1000 K": 36.8}, "isochoric_heat_capacity_J_per_K_mol_atoms": {"50 K": 2.2, "100 K": 5.4, "200 K": 10.3, "298 K": 13.9, "600 K": 20.1, "1000 K": 22.9}, "isochoric_specific_heat_at_298_K_J_per_g_K": 0.557, "mean_on_site_force_constant_N_per_m": {"Sb": 290, "B": 600, "O": 410}, "rms_displacement_along_one_axis_at_298_K_Å": {"Sb": 0.08, "B": 0.081, "O": 0.099}, "rms_displacement_along_one_axis_at_0_K_Å": {"Sb": 0.035, "B": 0.052, "O": 0.058}, "rms_displacement_by_axis_at_298_K_Å": {"Sb": {"a": 0.075, "b": 0.078, "c": 0.085}, "B": {"a": 0.071, "b": 0.092, "c": 0.072}, "O": {"a": 0.089, "b": 0.115, "c": 0.08}}}, "structure": {"cell": {"a": 7.122, "b": 5.016, "c": 6.421, "beta": 105.62}, "sites": [["Sb", "2a", 0, 0, 0], ["B", "2b", 0, 0.7339, 0.5], ["B", "4c", 0.2454, 0.5781, 0.302], ["O", "4c", 0.0932, 0.9133, 0.6876], ["O", "4c", 0.1481, 0.5671, 0.4536], ["O", "4c", 0.1984, 0.7259, 0.1166]], "relaxed_in": "r²SCAN", "starting_structure": "a calculated one, made by putting other elements into a structure from the Materials Project or the Crystallography Open Database and relaxing it with the learned potential PET-OMat"}, "ground_state": {"method": "r²SCAN", "program": "dft", "energy_above_hull_meV_per_atom": 0, "magnetic_order": "none"}, "notes_on_the_results": {"notes": ["For the interpolation, each force constant, apart from the dipoles' part, which is summed by Ewald's method, is shared among its pair's periodic images, with weights that fall as the seventh power of their distance, and the shares are then adjusted to meet Born and Huang's conditions of rotational invariance and zero stress. That leaves the modes at the superlattice's own wavevectors as they were calculated.", "The zone's boundary is listed only where a wave doubles the cell. The softest mode there has 56% of its kinetic energy on Sb and 34% on O.", "The dispersion's lines are in the reciprocal axes of the conventional cell, and run from Γ up to the wave that doubles the primitive cell. A point with * is interpolated, which is least sure for the lowest branches, and can make a real mode imaginary, or an imaginary one real. At ζ = 0 the longitudinal modes have their shift for that direction. On a superlattice under 10 Å across, a low mode with * can be off by half or more, as one was in our test of HfVGe."]}, "run_times": {"this_property": ["r²SCAN single point, 143 runs: from 10 s (10 atoms, 128 k-points) to 26 s (20 atoms, 64 k-points) on 4 vCPUs (AMD EPYC), summing to 45 min.", "r²SCAN DFPT permittivity and Born charges with their ground state (10 atoms, 96 k-points, further k-points of its own for the field's response): 9 s on 16 vCPUs (AMD EPYC).", "phonopy, phonon spectrum and thermal properties from given force constants (10 atoms): 4 s on 4 vCPUs (AMD EPYC).", "phonopy, phonon spectrum and thermal properties from given force constants (10 atoms): 17 s on 1 vCPU (Intel Xeon).", "phonopy, phonon density of states from given force constants (10 atoms): 7 s on 1 vCPU (Intel Xeon).", "phonopy, phonon dispersion from given force constants (10 atoms): 1 s on 1 vCPU (Intel Xeon).", "Together these used 3.1 vCPU-hours."]}}